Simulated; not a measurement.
{"formula": "C32H36N2", "space_group": "P-1", "property": "orbital make-up of the electronic states", "method": {"name": "r²SCAN+rVV10, with Löwdin's projections of the states", "program": "our DFT code", "known_error": "In our tests on 61 crystals, our DFT code and VASP agreed within 0.05 eV on a centre and 1 point on a share nine times in ten, but another choice of orbitals often changes a share by 10 to 60% of itself, and typically moves a centre by 0.1 eV, or by 0.3 for an early metal's d and 0.7 for a metal's p."}, "notes": ["Our DFT code projects the states on free atoms' orbitals, made orthogonal by Löwdin's method, and our own script averages over energy, so counts and shares are approximate.", "A shell's centre is the mean energy of the middle 80% of its filled states, over all its element's atoms, and its marks are the means around their 10% and 90% points. Its count includes its share of the bonds, so a formally empty shell has one too.", "Energies are from the valence-band top, and states are counted down to −12 eV. A shell may have gaps between its marks, so its centre is a mean and needn't be a level. Weight in a distant band can pull a mark far out, and the centre too.", "The shares of the highest filled and the lowest empty state are means over any states that are degenerate with them. Those within 0.3 eV can differ, since a flatter band nearby can outweigh that state.", "The rest of the states lies in shells that aren't named, such as most elements' outer s, or in no orbital, as between the atoms."], "caution": "Some of these results are doubtful; see the notes after them.", "values": {"filled_shells": {"C 2p": {"electrons_per_atom": 2.9, "centre_eV": -5.62, "lower_mark_eV": -9.8, "upper_mark_eV": -2.3}, "H 1s": {"electrons_per_atom": 0.7, "centre_eV": -6.23, "lower_mark_eV": -10.5, "upper_mark_eV": -3.6}, "N 2p": {"electrons_per_atom": 3.4, "centre_eV": -4.78, "lower_mark_eV": -10.2, "upper_mark_eV": -0.5}}, "shares_within_0.3_eV_of_the_valence_band_top_percent": {"C 2p": 62, "N 2p": 29, "H 1s": 6, "the rest": 4}, "shares_within_0.3_eV_of_the_conduction_band_bottom_percent": {"C 2p": 95, "H 1s": 1, "the rest": 4}, "shares_of_the_highest_filled_state_percent": {"C 2p": 72, "N 2p": 20, "H 1s": 4, "the rest": 3}, "shares_of_the_lowest_empty_state_percent": {"C 2p": 95, "H 1s": 1, "N 2p": 1, "the rest": 4}}, "structure": {"cell": {"a": 6.036, "b": 8.446, "c": 12.295, "alpha": 83.54, "beta": 79.79, "gamma": 72.39}, "sites": [["C", "2i", 0.0081, 0.0391, 0.3857], ["C", "2i", 0.0139, 0.7761, 0.9516], ["C", "2i", 0.1255, 0.0676, 0.5605], ["C", "2i", 0.1312, 0.1027, 0.4463], ["C", "2i", 0.2123, 0.8056, 0.7568], ["C", "2i", 0.213, 0.1105, 0.0854], ["C", "2i", 0.212, 0.1213, 0.2083], ["C", "2i", 0.2269, 0.8121, 0.8781], ["C", "2i", 0.2319, 0.1463, 0.627], ["C", "2i", 0.2333, 0.5451, 0.3137], ["C", "2i", 0.2962, 0.5545, 0.1993], ["C", "2i", 0.3422, 0.6108, 0.3804], ["C", "2i", 0.3881, 0.2335, 0.5925], ["C", "2i", 0.4167, 0.3086, 0.7809], ["C", "2i", 0.4739, 0.6262, 0.1527], ["C", "2i", 0.4838, 0.3117, 0.6652], ["H", "2i", 0.0223, 0.6455, 0.9454], ["H", "2i", 0.018, 0.7908, 0.0384], ["H", "2i", 0.0947, 0.49, 0.3511], ["H", "2i", 0.1694, 0.1334, 0.715], ["H", "2i", 0.2237, 0.6776, 0.7391], ["H", "2i", 0.2116, 0.2479, 0.2234], ["H", "2i", 0.2277, 0.1874, 0.4049], ["H", "2i", 0.2311, -0.019, 0.0716], ["H", "2i", 0.2082, 0.5063, 0.1468], ["H", "2i", 0.2337, 0.9365, 0.8917], ["H", "2i", 0.2882, 0.6071, 0.4695], ["H", "2i", 0.2796, 0.253, 0.8194], ["H", "2i", 0.359, 0.839, 0.7039], ["H", "2i", 0.3664, 0.1416, 0.0372], ["H", "2i", 0.3699, 0.0339, 0.2351], ["H", "2i", 0.39, 0.7228, 0.8979], ["H", "2i", 0.458, 0.2443, 0.505], ["H", "2i", 0.4727, 0.3687, 0.9364], ["N", "2i", 0.0083, 0.0782, 0.2712]], "relaxed_in": "r²SCAN+rVV10", "starting_structure": "a measured one from the Crystallography Open Database"}, "ground_state": {"method": "r²SCAN+rVV10", "program": "our DFT code", "energy_above_hull_meV_per_atom": 137, "magnetic_order": "none"}, "notes_on_the_results": {"notes": ["What a shell has below the lowest energy that is counted, as in the 2s bands of N, O and F, is left out, so its count can be short. That limit may run through a band here, so the marks and centres of H 1s and N 2p may depend on it.", "The remaining notes are on the crystal's structure and ground state.", "Its volume ends 5% smaller than in the measured structure from which it began. The calculation leaves out thermal and zero-point expansion.", "In our tests on crystals of molecules, so narrow a gap in r²SCAN+rVV10 was typically 25 to 40% narrower than HSE06's, which may itself be too narrow."]}, "run_times": {"this_property": ["Our DFT code, r²SCAN+rVV10 single point with density of states (70 atoms, 45 k-points, 350-point k-mesh for the density of states): 3.5 min on 16 vCPUs (Intel Xeon)."]}}